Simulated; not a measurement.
{"material": "amorphous SiO₂/largely crystalline HfO₂ with an oxide layer of Ga, at 10.9×10¹⁴ cations/cm²", "family": "thinner and thicker dipole layers between amorphous silica and largely crystalline hafnia", "design": {"dopant": "Ga", "codopant": null, "share": 50, "cations": 12}, "added_cations_1e14_per_cm2": {"Ga": 10.88}, "method": "Learned potentials made this structure. NEP89 quenched the two films, and PET-MAD relaxed them, and then, with every mass set to 25 u, melted the middle of the stack at 5000 K, held it at 3200 K for 4.5 ps, cooled it to 1400 K in 9 ps and then to 100 K, and relaxed it. r²SCAN at 500 eV (PAW, Γ point, dipole correction) then relaxed it for up to 12 steps, towards 0.12 eV/Å. Atoms tagged 0 stayed where the potentials put them, and those tagged 2 moved as one body. The undoped stacks' and crystalline oxides' values were calculated beforehand in the DFT code, with the same PAW files. A threshold shift is the vacuum step of a blank, which is the same stack with a layer of HfO₂, less this stack's. The blank's layer has as many cations as this one. What HSE06 adds to the blank is taken from a blank with eight. No cell was tested for whether bonds still join the silica to the hafnia.", "check_against_measurements": "At this dose the method failed its check. With La, Al and Y, mean shifts from the blank were 0.37 V off, where predicting no shift gives 0.29, though the three came out in the measured order. From the stack with no layer, which wasn't the check's zero, they were 0.20 V off. The measured values were interpolated or scaled from other doses, and the other elements and quantities are unchecked at this one. No measured shift was compared for Ga.", "limits": "There is no silicon channel, gate metal or fixed charge, and the layer was put at the interface by hand. The potentials have no explicit long-range electrostatics. PET-MAD's energies favour large dipoles more than r²SCAN's do, so it probably exaggerates differences between layers. The slab's free faces can set its gap. The melt's height is fixed by an assumed volume for each oxide, which the added thickness mostly repeats.", "note": "This is one small glass. Its step scatters from glass to glass by 0.6 to 1.2 V, depending on the layer, so only the mean of many is a prediction. A state's shares are as the DFT code divides it among the atoms, and another division would give other shares.", "zero_of_the_shifts": "The blank only adds HfO₂ to HfO₂, which should shift nothing, yet its vacuum step lies 0.41 ± 0.05 V from that of the stack with no layer, for an unknown cause. So the zero of these shifts is unsure by about that much, and those from the blank were mostly more negative than the measured ones.", "threshold_shift_of_all_cells_V": {"mean": 0.132, "standard_error": 0.076, "cells": 128, "mean_from_the_stack_with_no_layer": 0.542}, "r2SCAN": {"vacuum_step_hafnia_less_silica_eV": -0.633, "slab_gap_eV": 3.909, "highest_filled_state_shares": {"Si": 0.0, "O": 0.95, "Hf": 0.05, "Ga": 0.0}, "lowest_empty_state_shares": {"Si": 0.06, "O": 0.57, "Hf": 0.09, "Ga": 0.28}, "threshold_shift_V": -0.106, "largest_force_left_eV_per_angstrom": 0.057, "dopants": {"Ga": {"effective_coordination_number": 4.13, "oxygen_bond_angstrom": 1.873, "share_of_its_oxygens_on_Si": 0.56, "share_of_its_oxygens_on_Hf": 0.51}}, "Si_O_Si_bridges": 37, "oxygens_on_one_Si": 23, "O_O_bonds": 0}, "structure_from_the_learned_potentials": {"cell_angstrom": [10.5, 10.5, 31.0], "elements": "Si O O Si Si Si Si O O Si Si O Si O O O O O O Si O O Si O O O O Si O Si O Si O O O O O O Si O O O Si O Si O Si Si O Si O Si Si O O Si O O O O O O O Si O Si O O O O O O O O O O Hf O O O O O O Hf Hf O Hf Hf Hf Hf O Hf O O Hf Hf Hf O O O O O O Hf Hf O O O O O O O Hf O O Hf O O O O O Hf O Hf O O O O O O O Hf O Hf O Hf Hf O O O Hf O Hf Hf Ga O O O O Ga O Ga Ga Ga O Ga Ga O Ga O O O O Ga O O Ga O Ga O O O Ga O", "tags": "111001111100101010001101100110101000101010111000011100101001101101110101111211211211111112111211211121221121112122111221211122121221121121112211111111111111111111111111111111", "positions_angstrom": [[8.082, 1.3, 14.575], [3.863, 4.343, 10.846], [3.265, 7.482, 12.182], [3.596, 3.694, 6.851], [5.059, 10.08, 8.67], [10.322, 4.817, 13.105], [4.042, 7.211, 15.739], [0.003, 0.166, 12.598], [7.616, 2.058, 13.228], [4.702, 3.836, 13.51], [6.963, 6.134, 8.438], [6.933, 4.547, 8.728], [10.144, 9.726, 11.318], [4.485, 0.013, 5.46], [6.261, 4.364, 13.089], [4.47, 0.942, 7.974], [5.126, 6.315, 11.198], [0.477, 1.61, 8.118], [4.698, 9.013, 7.523], [1.615, 8.083, 7.309], [5.18, 6.95, 14.626], [10.307, 5.82, 9.584], [4.222, 6.594, 6.803], [3.288, 4.657, 17.331], [7.825, 3.56, 11.02], [10.227, 4.294, 7.46], [6.672, 10.283, 8.837], [3.632, 5.782, 11.644], [7.167, 0.044, 19.576], [5.058, 1.201, 6.457], [8.752, 4.45, 13.298], [3.952, 9.093, 6.059], [9.989, 0.056, 9.938], [4.401, 7.62, 5.523], [2.312, 8.982, 6.1], [0.42, 6.954, 7.237], [6.0, 8.73, 11.914], [8.428, 6.353, 7.735], [4.163, 3.131, 9.873], [5.656, 6.439, 7.546], [0.854, 8.671, 11.115], [4.059, 3.789, 8.398], [3.188, 1.639, 12.126], [3.278, 1.895, 10.528], [7.121, 3.209, 9.598], [4.502, 2.638, 6.007], [7.608, 0.792, 7.938], [0.862, 3.185, 7.935], [8.03, 2.126, 8.81], [6.419, 7.224, 11.303], [10.434, 5.595, 20.575], [0.856, 4.884, 10.402], [9.959, 5.845, 7.976], [2.048, 3.235, 6.834], [8.729, 9.014, 11.651], [10.395, 0.1, 8.371], [7.066, 7.047, 9.827], [1.39, 3.783, 9.361], [3.802, 5.15, 6.202], [4.282, 9.645, 9.98], [4.786, 6.962, 17.201], [8.996, 0.065, 7.509], [7.386, 1.746, 15.976], [8.736, 6.625, 16.15], [0.916, 9.347, 8.11], [7.645, 3.545, 12.598], [5.692, 2.58, 9.985], [2.003, 5.884, 11.049], [6.688, 1.162, 6.622], [0.215, 4.136, 11.682], [2.917, 7.122, 7.718], [7.336, 6.879, 12.681], [10.365, 6.403, 15.974], [4.091, 2.658, 21.217], [0.558, 9.039, 16.797], [6.796, 0.275, 25.54], [6.353, 0.934, 17.744], [8.364, 7.188, 17.64], [8.726, 6.051, 23.9], [1.453, 3.656, 21.027], [5.951, 9.48, 17.031], [9.99, 4.011, 23.158], [3.954, 7.426, 22.343], [7.027, 3.767, 19.322], [4.077, 2.939, 16.645], [4.987, 8.344, 19.665], [1.352, 4.761, 16.409], [5.261, 6.798, 21.061], [0.268, 2.371, 22.228], [5.324, 5.851, 24.409], [8.834, 4.617, 18.954], [5.616, 2.37, 22.614], [9.644, 1.678, 15.004], [3.636, 9.442, 24.368], [5.704, 9.923, 20.787], [10.368, 5.968, 22.64], [7.663, 7.629, 23.194], [0.053, 0.914, 17.791], [4.778, 0.416, 19.148], [2.214, 2.982, 15.837], [6.708, 4.852, 25.383], [1.855, 2.083, 12.878], [0.428, 7.552, 23.664], [5.556, 9.894, 24.349], [1.497, 6.935, 19.914], [9.061, 7.408, 21.625], [7.47, 2.718, 23.45], [6.596, 8.327, 21.593], [2.476, 10.349, 18.362], [1.279, 8.159, 21.373], [2.048, 2.514, 23.284], [2.08, 2.605, 18.785], [2.8, 0.586, 23.112], [6.122, 7.922, 24.52], [10.317, 7.779, 19.152], [8.754, 6.495, 19.608], [3.948, 0.003, 21.57], [6.442, 0.307, 22.732], [4.682, 4.138, 23.386], [10.376, 3.525, 17.155], [3.57, 6.583, 24.912], [2.916, 4.06, 22.304], [3.603, 5.748, 20.216], [2.957, 1.277, 19.907], [8.605, 9.308, 23.811], [9.949, 0.843, 23.255], [2.537, 6.434, 15.603], [8.961, 2.438, 25.489], [5.636, 3.062, 18.092], [1.897, 5.677, 22.877], [4.516, 1.329, 23.936], [9.823, 9.589, 18.43], [9.612, 10.176, 20.433], [8.238, 0.967, 24.37], [2.688, 7.657, 18.499], [10.334, 9.287, 22.424], [8.362, 4.094, 24.585], [9.72, 2.503, 20.516], [1.57, 0.9, 21.333], [6.332, 6.015, 22.643], [2.52, 7.71, 23.667], [1.515, 9.641, 23.416], [4.105, 9.133, 17.925], [0.385, 3.764, 19.246], [7.427, 9.172, 16.068], [4.928, 3.72, 15.083], [6.911, 2.492, 20.84], [1.371, 8.472, 13.934], [3.214, 10.481, 12.485], [1.039, 2.316, 14.511], [8.356, 10.181, 17.25], [6.694, 5.978, 14.248], [8.442, 1.226, 20.196], [1.352, 7.429, 12.309], [8.083, 2.127, 18.424], [7.714, 8.792, 13.069], [3.706, 6.035, 18.379], [8.223, 7.862, 15.098], [1.532, 10.227, 13.466], [3.448, 8.725, 15.965], [7.764, 5.438, 15.629], [1.652, 0.599, 15.09], [7.611, 10.199, 14.366], [4.13, 9.042, 11.644], [6.744, 5.739, 19.89], [4.467, 2.387, 12.836], [1.501, 0.186, 16.844], [4.551, 1.051, 16.725], [9.283, 2.042, 16.921], [3.702, 5.054, 13.154], [0.068, 6.379, 13.059], [1.164, 5.416, 18.371], [1.197, 7.799, 15.616], [0.57, 4.148, 14.389]]}, "structure_after_r2SCAN": {"cell_angstrom": [10.5, 10.5, 31.0], "elements": "Si O O Si Si Si Si O O Si Si O Si O O O O O O Si O O Si O O O O Si O Si O Si O O O O O O Si O O O Si O Si O Si Si O Si O Si Si O O Si O O O O O O O Si O Si O O O O O O O O O O Hf O O O O O O Hf Hf O Hf Hf Hf Hf O Hf O O Hf Hf Hf O O O O O O Hf Hf O O O O O O O Hf O O Hf O O O O O Hf O Hf O O O O O O O Hf O Hf O Hf Hf O O O Hf O Hf Hf Ga O O O O Ga O Ga Ga Ga O Ga Ga O Ga O O O O Ga O O Ga O Ga O O O Ga O", "tags": "111001111100101010001101100110101000101010111000011100101001101101110101111211211211111112111211211121221121112122111221211122121221121121112211111111111111111111111111111111", "positions_angstrom": [[8.22, 1.317, 14.514], [3.875, 4.354, 10.834], [3.272, 7.476, 12.184], [3.596, 3.694, 6.851], [5.059, 10.08, 8.67], [10.292, 4.903, 13.033], [4.097, 7.39, 15.61], [-0.023, 0.24, 12.554], [7.636, 2.054, 13.204], [4.698, 3.777, 13.553], [6.963, 6.134, 8.438], [6.933, 4.547, 8.728], [10.145, 9.756, 11.3], [4.485, 0.013, 5.46], [6.256, 4.334, 13.11], [4.47, 0.942, 7.974], [5.158, 6.3, 11.26], [0.477, 1.61, 8.118], [4.698, 9.013, 7.523], [1.615, 8.083, 7.309], [5.19, 6.98, 14.501], [10.324, 5.848, 9.573], [4.222, 6.594, 6.803], [3.43, 4.895, 17.062], [7.833, 3.586, 11.017], [10.227, 4.294, 7.46], [6.672, 10.283, 8.837], [3.652, 5.772, 11.674], [7.182, 0.349, 19.53], [5.058, 1.201, 6.457], [8.758, 4.449, 13.296], [3.952, 9.093, 6.059], [9.944, 0.068, 9.921], [4.401, 7.62, 5.523], [2.312, 8.982, 6.1], [0.42, 6.954, 7.237], [6.036, 8.725, 11.944], [8.428, 6.353, 7.735], [4.189, 3.145, 9.866], [5.656, 6.439, 7.546], [0.911, 8.769, 11.077], [4.059, 3.789, 8.398], [3.224, 1.645, 12.054], [3.312, 1.888, 10.458], [7.135, 3.215, 9.599], [4.502, 2.638, 6.007], [7.608, 0.792, 7.938], [0.862, 3.185, 7.935], [8.03, 2.126, 8.81], [6.441, 7.231, 11.32], [10.612, 5.71, 20.461], [0.868, 4.902, 10.383], [9.959, 5.845, 7.976], [2.048, 3.235, 6.834], [8.785, 8.967, 11.68], [10.395, 0.1, 8.371], [7.05, 7.043, 9.826], [1.39, 3.783, 9.361], [3.802, 5.15, 6.202], [4.309, 9.614, 9.983], [4.874, 7.18, 17.068], [8.996, 0.065, 7.509], [7.547, 1.684, 15.956], [8.744, 6.626, 16.064], [0.916, 9.347, 8.11], [7.648, 3.548, 12.594], [5.71, 2.587, 9.99], [2.019, 5.885, 11.048], [6.688, 1.162, 6.622], [0.177, 4.172, 11.638], [2.917, 7.122, 7.718], [7.385, 6.846, 12.665], [10.382, 6.481, 15.87], [4.232, 2.757, 21.12], [0.742, 9.206, 16.652], [6.932, 0.409, 25.415], [6.405, 1.1, 17.687], [8.365, 7.12, 17.553], [8.862, 6.185, 23.775], [1.661, 3.705, 20.818], [6.149, 9.669, 16.986], [10.126, 4.145, 23.033], [4.049, 7.58, 22.168], [7.136, 3.926, 19.184], [3.972, 2.969, 16.778], [5.128, 8.474, 19.526], [1.468, 4.923, 16.243], [5.39, 6.94, 20.907], [0.403, 2.498, 22.108], [5.459, 5.985, 24.284], [8.984, 4.741, 18.924], [5.751, 2.527, 22.509], [9.749, 1.84, 14.905], [3.772, 9.576, 24.243], [5.798, 10.039, 20.69], [10.496, 6.105, 22.524], [7.798, 7.763, 23.068], [0.267, 1.168, 17.614], [4.821, 0.508, 19.082], [2.224, 3.096, 15.735], [6.844, 4.986, 25.258], [1.87, 2.153, 12.723], [0.564, 7.686, 23.539], [5.692, 10.028, 24.224], [1.65, 7.06, 19.799], [9.189, 7.522, 21.499], [7.606, 2.852, 23.325], [6.733, 8.457, 21.465], [2.428, 10.418, 18.348], [1.342, 8.331, 21.196], [2.184, 2.648, 23.159], [2.519, 2.755, 18.496], [2.936, 0.72, 22.987], [6.257, 8.056, 24.395], [10.443, 7.869, 18.973], [8.874, 6.637, 19.498], [4.052, 0.106, 21.466], [6.577, 0.441, 22.607], [4.818, 4.272, 23.261], [10.471, 3.74, 17.073], [3.705, 6.717, 24.786], [3.053, 4.19, 22.17], [3.751, 5.87, 20.054], [3.082, 1.411, 19.809], [8.74, 9.442, 23.686], [10.084, 0.977, 23.13], [2.563, 6.667, 15.496], [9.096, 2.572, 25.364], [5.709, 3.132, 18.015], [2.033, 5.811, 22.752], [4.652, 1.463, 23.811], [10.296, 9.801, 18.454], [9.713, 10.356, 20.374], [8.374, 1.101, 24.245], [2.798, 7.818, 18.381], [10.461, 9.441, 22.329], [8.498, 4.228, 24.46], [9.881, 2.634, 20.383], [1.682, 1.027, 21.22], [6.444, 6.163, 22.514], [2.655, 7.844, 23.542], [1.65, 9.775, 23.291], [4.214, 9.309, 17.776], [0.494, 3.954, 19.119], [7.698, 9.273, 16.161], [4.907, 3.59, 15.109], [7.059, 2.749, 20.744], [1.335, 8.551, 13.821], [3.232, 10.5, 12.426], [1.115, 2.444, 14.366], [8.676, 10.061, 17.448], [6.657, 5.951, 14.183], [8.564, 1.407, 20.063], [1.351, 7.466, 12.228], [8.212, 2.291, 18.299], [7.858, 8.705, 13.156], [3.811, 6.198, 18.215], [8.265, 7.908, 15.065], [1.541, 10.297, 13.357], [3.639, 8.942, 15.806], [7.767, 5.453, 15.543], [1.76, 0.73, 14.923], [7.86, 10.207, 14.379], [4.177, 9.031, 11.659], [6.861, 5.871, 19.769], [4.494, 2.367, 12.788], [1.7, 0.347, 16.67], [4.48, 1.055, 16.746], [9.437, 2.219, 16.816], [3.702, 5.004, 13.17], [-0.018, 6.473, 12.936], [1.342, 5.543, 18.251], [1.137, 7.904, 15.488], [0.645, 4.289, 14.276]]}, "run_times": ["melt and quench of 2 cells with the learned potential PET-MAD, 64 runs (174 atoms): 2,351 to 6,699 s each on 4 vCPUs (AMD EPYC, Intel Xeon).", "r²SCAN relaxation, 128 runs (174 atoms): 99 to 1,350 s each on 16 vCPUs (AMD EPYC, Intel Xeon).", "HSE06 single point, 4 runs (174 atoms): 418 to 975 s each on 16 vCPUs (AMD EPYC, Intel Xeon)."]}